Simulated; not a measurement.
{"material": "amorphous Ge₀.₆Zr₀.₄O₂ on GaN", "family": "amorphous insulators on GaN and silicon carbide", "design": {"channel": "GaN", "host": "Ge", "guest": "Zr", "share": 0.4, "nitrogen": 0}, "what": "one periodic stack of amorphous Ge₀.₆Zr₀.₄O₂ and GaN(0001), with two interfaces", "formula": "Ga120Zr15Ge23H18N120O85", "method": "Quenched from the melt with the learned potential PET-MAD, and partly relaxed in r²SCAN with the channel's inner planes held. The barriers use this stack's line-up, HSE06 edges for the channel, and dielectric-dependent PBE0 edges for the vibrating glass. The channel is two mirrored halves, whose backs are capped with hydrogen and face each other across a gap.", "check_against_measurements": {"summary": "Barriers for holes were compared with 18 photoemission values from three groups, mostly of simple oxides on GaN. A change of insulator within one group's values was 0.63 eV off, against 1.03 eV for predicting no change, but among the metal oxides alone it was hardly better than predicting no change. Barriers for electrons failed the same check (1.6 eV off, no better than no change), and oxynitrides, the interface's own dipole and the other properties are unchecked.", "properties": {"barrier for holes": {"bar": "missed, with an error in a change of 0.63 eV, where 0.5 was allowed and predicting no change gives 1.03", "least_change_taken_as_resolved": "0.65 eV"}}, "failed": {"barrier for electrons": "an error in a change of 1.63 eV, against a bar of 0.50 and 1.60 for predicting no change"}}, "known_limit": "Against 12 measured cases on GaN and SiC, ten of this method's conduction edges were within about 0.8 eV, as often high as low. MgO's was about 3 eV too low, and that of an oxide of Al and Ti 1.5 eV too high. So a change in the barrier for electrons between insulators was no better than predicting none.", "caveats": ["By our own rule, a cell is partly crystallised if its cations' strongest Bragg peak is over half a perfect crystal's. Glassy ones have 0.15 to 0.4 of it, and some lie between.", "The hybrid's gaps of these glasses can miss those of real films by about 2 eV either way. Silica's is 9.9 eV against a measured 8.9 (Afanas'ev and Stesmans, 2000), and MgO's barriers on GaN are 2.3 eV for holes and 0.1 for electrons, against a measured 1.2 and 2.8 (Supardan and colleagues, 2019)."], "quench_ps": 14.1, "partly_crystallised": false, "strongest_bragg_peak_of_the_cations": 0.248, "barriers_ev": {"electrons": 1.702, "holes": 1.478}, "r2scan_gap_at_one_k_point_ev": 1.713, "largest_force_left_ev_angstrom": 0.082, "structure_from_learned_potential": {"lattice_angstrom": [[9.567, 5.524, 0.0], [-9.567, 5.524, 0.0], [0.0, 0.0, 48.83]], "sites_fractional": [["Ga", 0.0009, 0.4943, 0.5763], ["Ga", 0.1697, 0.8352, 0.5751], ["Ga", 0.002, 0.0035, 0.5722], ["Ga", 0.1653, 0.331, 0.5687], ["Ga", 0.3386, 0.6714, 0.5764], ["Ga", 0.3325, 0.1669, 0.5745], ["Ga", 0.4944, 0.4942, 0.5767], ["Ga", 0.6672, 0.8308, 0.5738], ["Ga", 0.507, 0.0065, 0.5732], ["Ga", 0.6758, 0.3461, 0.5774], ["Ga", 0.8429, 0.6715, 0.5725], ["Ga", 0.8348, 0.1666, 0.5727], ["N", 0.1684, 0.6663, 0.5638], ["N", 0.3358, 0.0022, 0.5615], ["N", 0.1695, 0.1656, 0.5589], ["N", 0.3358, 0.5045, 0.562], ["N", 0.5024, 0.8346, 0.5611], ["N", 0.5019, 0.3341, 0.5632], ["N", 0.6647, 0.6598, 0.5628], ["N", 0.8317, 0.9975, 0.5604], ["N", 0.6714, 0.1766, 0.5622], ["N", 0.8409, 0.502, 0.561], ["N", 0.0086, 0.84, 0.5601], ["N", 0.9992, 0.3329, 0.5595], ["Ga", 0.1665, 0.6662, 0.5225], ["Ga", 0.3331, 0.0002, 0.5215], ["Ga", 0.1672, 0.1655, 0.52], ["Ga", 0.3353, 0.5023, 0.5214], ["Ga", 0.5001, 0.8333, 0.5214], ["Ga", 0.5008, 0.3337, 0.5223], ["Ga", 0.666, 0.6652, 0.5219], ["Ga", 0.8329, 0.9996, 0.5208], ["Ga", 0.6673, 0.1689, 0.5218], ["Ga", 0.8342, 0.4991, 0.5216], ["Ga", 0.0018, 0.8342, 0.5208], ["Ga", 0.9989, 0.3338, 0.5204], ["N", 0.0, 0.5, 0.5083], ["N", 0.1667, 0.8333, 0.5083], ["N", 0.0, 0.0, 0.5083], ["N", 0.1667, 0.3333, 0.5083], ["N", 0.3333, 0.6667, 0.5083], ["N", 0.3333, 0.1667, 0.5083], ["N", 0.5, 0.5, 0.5083], ["N", 0.6667, 0.8333, 0.5083], ["N", 0.5, 0.0, 0.5083], ["N", 0.6667, 0.3333, 0.5083], ["N", 0.8333, 0.6667, 0.5083], ["N", 0.8333, 0.1667, 0.5083], ["Ga", 0.0, 0.5, 0.4682], ["Ga", 0.1667, 0.8333, 0.4682], ["Ga", 0.0, 0.0, 0.4682], ["Ga", 0.1667, 0.3333, 0.4682], ["Ga", 0.3333, 0.6667, 0.4682], ["Ga", 0.3333, 0.1667, 0.4682], ["Ga", 0.5, 0.5, 0.4682], ["Ga", 0.6667, 0.8333, 0.4682], ["Ga", 0.5, 0.0, 0.4682], ["Ga", 0.6667, 0.3333, 0.4682], ["Ga", 0.8333, 0.6667, 0.4682], ["Ga", 0.8333, 0.1667, 0.4682], ["N", 0.1667, 0.6667, 0.4551], ["N", 0.3333, 1.0, 0.4551], ["N", 0.1667, 0.1667, 0.4551], ["N", 0.3333, 0.5, 0.4551], ["N", 0.5, 0.8333, 0.4551], ["N", 0.5, 0.3333, 0.4551], ["N", 0.6667, 0.6667, 0.4551], ["N", 0.8333, 1.0, 0.4551], ["N", 0.6667, 0.1667, 0.4551], ["N", 0.8333, 0.5, 0.4551], ["N", 0.0, 0.8333, 0.4551], ["N", 1.0, 0.3333, 0.4551], ["Ga", 0.1667, 0.6667, 0.415], ["Ga", 0.3333, 1.0, 0.415], ["Ga", 0.1667, 0.1667, 0.415], ["Ga", 0.3333, 0.5, 0.415], ["Ga", 0.5, 0.8333, 0.415], ["Ga", 0.5, 0.3333, 0.415], ["Ga", 0.6667, 0.6667, 0.415], ["Ga", 0.8333, 1.0, 0.415], ["Ga", 0.6667, 0.1667, 0.415], ["Ga", 0.8333, 0.5, 0.415], ["Ga", 0.0, 0.8333, 0.415], ["Ga", 1.0, 0.3333, 0.415], ["N", 0.0, 0.5, 0.4019], ["N", 0.1667, 0.8333, 0.4019], ["N", 0.0, 0.0, 0.4019], ["N", 0.1667, 0.3333, 0.4019], ["N", 0.3333, 0.6667, 0.4019], ["N", 0.3333, 0.1667, 0.4019], ["N", 0.5, 0.5, 0.4019], ["N", 0.6667, 0.8333, 0.4019], ["N", 0.5, 0.0, 0.4019], ["N", 0.6667, 0.3333, 0.4019], ["N", 0.8333, 0.6667, 0.4019], ["N", 0.8333, 0.1667, 0.4019], ["Ga", 0.0, 0.5, 0.3618], ["Ga", 0.1667, 0.8333, 0.3618], ["Ga", 0.0, 0.0, 0.3618], ["Ga", 0.1667, 0.3333, 0.3618], ["Ga", 0.3333, 0.6667, 0.3618], ["Ga", 0.3333, 0.1667, 0.3618], ["Ga", 0.5, 0.5, 0.3618], ["Ga", 0.6667, 0.8333, 0.3618], ["Ga", 0.5, 0.0, 0.3618], ["Ga", 0.6667, 0.3333, 0.3618], ["Ga", 0.8333, 0.6667, 0.3618], ["Ga", 0.8333, 0.1667, 0.3618], ["N", 0.1667, 0.6667, 0.3487], ["N", 0.3333, 1.0, 0.3487], ["N", 0.1667, 0.1667, 0.3487], ["N", 0.3333, 0.5, 0.3487], ["N", 0.5, 0.8333, 0.3487], ["N", 0.5, 0.3333, 0.3487], ["N", 0.6667, 0.6667, 0.3487], ["N", 0.8333, 1.0, 0.3487], ["N", 0.6667, 0.1667, 0.3487], ["N", 0.8333, 0.5, 0.3487], ["N", 0.0, 0.8333, 0.3487], ["N", 1.0, 0.3333, 0.3487], ["H", 0.3333, 1.0, 0.3278], ["H", 0.1667, 0.1667, 0.3278], ["H", 0.3333, 0.5, 0.3278], ["H", 0.5, 0.8333, 0.3278], ["H", 0.6667, 0.6667, 0.3278], ["H", 0.6667, 0.1667, 0.3278], ["H", 0.8333, 0.5, 0.3278], ["H", 0.0, 0.8333, 0.3278], ["H", 1.0, 0.3333, 0.3278], ["Ga", 0.0012, 0.497, 0.9975], ["Ga", 0.1648, 0.8301, 0.0018], ["Ga", 0.998, 0.9954, 0.0022], ["Ga", 0.1606, 0.3279, 0.9992], ["Ga", 0.3306, 0.6686, 0.0001], ["Ga", 0.3371, 0.1648, 0.999], ["Ga", 0.501, 0.5011, 0.0001], ["Ga", 0.6644, 0.8287, 0.0007], ["Ga", 0.495, 0.9918, 0.9997], ["Ga", 0.6637, 0.335, 0.9969], ["Ga", 0.8306, 0.662, 0.0001], ["Ga", 0.8324, 0.1627, 0.0013], ["N", 0.1637, 0.6635, 0.0137], ["N", 0.3333, 0.9981, 0.0137], ["N", 0.1694, 0.1653, 0.0127], ["N", 0.3294, 0.4978, 0.0114], ["N", 0.4986, 0.8302, 0.014], ["N", 0.4993, 0.3332, 0.0127], ["N", 0.6664, 0.6654, 0.0142], ["N", 0.8304, 0.9946, 0.0142], ["N", 0.6624, 0.1653, 0.0108], ["N", 0.8326, 0.4935, 0.012], ["N", 0.9975, 0.8288, 0.0136], ["N", 0.9974, 0.3296, 0.0135], ["Ga", 0.1659, 0.6656, 0.0531], ["Ga", 0.3337, 0.0001, 0.0532], ["Ga", 0.168, 0.1673, 0.0528], ["Ga", 0.3328, 0.4997, 0.0524], ["Ga", 0.4998, 0.833, 0.0534], ["Ga", 0.5003, 0.3333, 0.0526], ["Ga", 0.667, 0.6668, 0.0534], ["Ga", 0.8326, 0.999, 0.0536], ["Ga", 0.6658, 0.1671, 0.0521], ["Ga", 0.8335, 0.4984, 0.0521], ["Ga", 0.9994, 0.8322, 0.0534], ["Ga", 0.0001, 0.3337, 0.053], ["N", 0.0, 0.5, 0.0663], ["N", 0.1667, 0.8333, 0.0663], ["N", 0.0, 0.0, 0.0663], ["N", 0.1667, 0.3333, 0.0663], ["N", 0.3333, 0.6667, 0.0663], ["N", 0.3333, 0.1667, 0.0663], ["N", 0.5, 0.5, 0.0663], ["N", 0.6667, 0.8333, 0.0663], ["N", 0.5, 0.0, 0.0663], ["N", 0.6667, 0.3333, 0.0663], ["N", 0.8333, 0.6667, 0.0663], ["N", 0.8333, 0.1667, 0.0663], ["Ga", 0.0, 0.5, 0.1064], ["Ga", 0.1667, 0.8333, 0.1064], ["Ga", 0.0, 0.0, 0.1064], ["Ga", 0.1667, 0.3333, 0.1064], ["Ga", 0.3333, 0.6667, 0.1064], ["Ga", 0.3333, 0.1667, 0.1064], ["Ga", 0.5, 0.5, 0.1064], ["Ga", 0.6667, 0.8333, 0.1064], ["Ga", 0.5, 0.0, 0.1064], ["Ga", 0.6667, 0.3333, 0.1064], ["Ga", 0.8333, 0.6667, 0.1064], ["Ga", 0.8333, 0.1667, 0.1064], ["N", 0.1667, 0.6667, 0.1195], ["N", 0.3333, 1.0, 0.1195], ["N", 0.1667, 0.1667, 0.1195], ["N", 0.3333, 0.5, 0.1195], ["N", 0.5, 0.8333, 0.1195], ["N", 0.5, 0.3333, 0.1195], ["N", 0.6667, 0.6667, 0.1195], ["N", 0.8333, 1.0, 0.1195], ["N", 0.6667, 0.1667, 0.1195], ["N", 0.8333, 0.5, 0.1195], ["N", 0.0, 0.8333, 0.1195], ["N", 1.0, 0.3333, 0.1195], ["Ga", 0.1667, 0.6667, 0.1596], ["Ga", 0.3333, 1.0, 0.1596], ["Ga", 0.1667, 0.1667, 0.1596], ["Ga", 0.3333, 0.5, 0.1596], ["Ga", 0.5, 0.8333, 0.1596], ["Ga", 0.5, 0.3333, 0.1596], ["Ga", 0.6667, 0.6667, 0.1596], ["Ga", 0.8333, 1.0, 0.1596], ["Ga", 0.6667, 0.1667, 0.1596], ["Ga", 0.8333, 0.5, 0.1596], ["Ga", 0.0, 0.8333, 0.1596], ["Ga", 1.0, 0.3333, 0.1596], ["N", 0.0, 0.5, 0.1727], ["N", 0.1667, 0.8333, 0.1727], ["N", 0.0, 0.0, 0.1727], ["N", 0.1667, 0.3333, 0.1727], ["N", 0.3333, 0.6667, 0.1727], ["N", 0.3333, 0.1667, 0.1727], ["N", 0.5, 0.5, 0.1727], ["N", 0.6667, 0.8333, 0.1727], ["N", 0.5, 0.0, 0.1727], ["N", 0.6667, 0.3333, 0.1727], ["N", 0.8333, 0.6667, 0.1727], ["N", 0.8333, 0.1667, 0.1727], ["Ga", 0.0, 0.5, 0.2128], ["Ga", 0.1667, 0.8333, 0.2128], ["Ga", 0.0, 0.0, 0.2128], ["Ga", 0.1667, 0.3333, 0.2128], ["Ga", 0.3333, 0.6667, 0.2128], ["Ga", 0.3333, 0.1667, 0.2128], ["Ga", 0.5, 0.5, 0.2128], ["Ga", 0.6667, 0.8333, 0.2128], ["Ga", 0.5, 0.0, 0.2128], ["Ga", 0.6667, 0.3333, 0.2128], ["Ga", 0.8333, 0.6667, 0.2128], ["Ga", 0.8333, 0.1667, 0.2128], ["N", 0.1667, 0.6667, 0.2259], ["N", 0.3333, 1.0, 0.2259], ["N", 0.1667, 0.1667, 0.2259], ["N", 0.3333, 0.5, 0.2259], ["N", 0.5, 0.8333, 0.2259], ["N", 0.5, 0.3333, 0.2259], ["N", 0.6667, 0.6667, 0.2259], ["N", 0.8333, 1.0, 0.2259], ["N", 0.6667, 0.1667, 0.2259], ["N", 0.8333, 0.5, 0.2259], ["N", 0.0, 0.8333, 0.2259], ["N", 1.0, 0.3333, 0.2259], ["H", 0.3333, 1.0, 0.2467], ["H", 0.1667, 0.1667, 0.2467], ["H", 0.3333, 0.5, 0.2467], ["H", 0.5, 0.8333, 0.2467], ["H", 0.6667, 0.6667, 0.2467], ["H", 0.6667, 0.1667, 0.2467], ["H", 0.8333, 0.5, 0.2467], ["H", 0.0, 0.8333, 0.2467], ["H", 1.0, 0.3333, 0.2467], ["O", 0.2163, 0.1875, 0.6571], ["Zr", 0.5413, 0.658, 0.6438], ["O", 0.3819, 0.5608, 0.922], ["O", 0.8028, 0.5095, 0.9166], ["O", 0.5318, 0.4794, 0.8713], ["O", 0.9056, 0.7327, 0.703], ["O", 0.7184, 0.1887, 0.7275], ["O", 0.0046, 0.4517, 0.6133], ["O", 0.1695, 0.9348, 0.8478], ["O", 0.9661, 0.3125, 0.7005], ["O", 0.6746, 0.8222, 0.6117], ["O", 0.5651, 0.8193, 0.9146], ["O", 0.6854, 0.1394, 0.6719], ["Ge", 0.5372, 0.6723, 0.9409], ["O", 0.6376, 0.9639, 0.8211], ["Zr", 0.0358, 0.1864, 0.8868], ["O", 0.2556, 0.2593, 0.7609], ["Zr", 0.5472, 0.0527, 0.7453], ["Ge", 0.3757, 0.865, 0.6258], ["O", 0.401, 0.8868, 0.6609], ["O", 0.8866, 0.1802, 0.8588], ["O", 0.5071, 0.8679, 0.7685], ["O", 0.8742, 0.0863, 0.9174], ["O", 0.8576, 0.1585, 0.61], ["Ge", 0.2767, 0.3151, 0.6294], ["Zr", 0.8212, 0.9818, 0.8348], ["Ge", 0.4228, 0.5012, 0.7128], ["O", 0.5328, 0.5318, 0.9631], ["O", 0.8949, 0.858, 0.8208], ["O", 0.6298, 0.3451, 0.9585], ["O", 0.4652, 0.5635, 0.6789], ["Ge", 0.4334, 0.309, 0.8803], ["Ge", 0.4116, 0.2693, 0.7531], ["O", 0.0904, 0.3686, 0.9046], ["O", 0.4176, 0.1221, 0.7408], ["Ge", 0.017, 0.3131, 0.6274], ["O", 0.5145, 0.9305, 0.7123], ["O", 0.4636, 0.6252, 0.7933], ["Zr", 0.1419, 0.9897, 0.636], ["O", 0.3004, 0.1724, 0.6121], ["Ge", 0.3073, 0.8268, 0.944], ["O", 0.982, 0.0054, 0.8648], ["Zr", 0.1009, 0.2456, 0.686], ["O", 0.6421, 0.8252, 0.9628], ["Ge", 0.5875, 0.2279, 0.8008], ["O", 0.2197, 0.8704, 0.6145], ["O", 0.3497, 0.1441, 0.9614], ["Zr", 0.9779, 0.6341, 0.8985], ["Ge", 0.9844, 0.856, 0.8498], ["O", 0.2352, 0.1742, 0.8145], ["Zr", 0.1518, 0.9817, 0.9358], ["O", 0.2422, 0.233, 0.8717], ["Ge", 0.4296, 0.6816, 0.7624], ["O", 0.9371, 0.402, 0.8083], ["O", 0.6709, 0.29, 0.8312], ["Zr", 0.0932, 0.4814, 0.732], ["O", 0.6887, 0.6172, 0.6445], ["O", 0.9349, 0.6019, 0.6544], ["O", 0.1322, 0.3062, 0.961], ["O", 0.3376, 0.984, 0.923], ["Ge", 0.7879, 0.2678, 0.6969], ["O", 0.1926, 0.6895, 0.9192], ["O", 0.6957, 0.4061, 0.6135], ["O", 0.9229, 0.4655, 0.7507], ["Zr", 0.136, 0.2573, 0.7938], ["Ge", 0.6979, 0.5273, 0.942], ["O", 0.9084, 0.6954, 0.6072], ["Ge", 0.3451, 0.602, 0.8212], ["O", 0.369, 0.707, 0.6151], ["O", 0.0414, 0.8331, 0.9122], ["O", 0.8274, 0.6499, 0.9635], ["O", 0.7072, 0.2061, 0.778], ["O", 0.2349, 0.4122, 0.7114], ["Ge", 0.2556, 0.1163, 0.8455], ["O", 0.2074, 0.4362, 0.8148], ["O", 0.9648, 0.4887, 0.8706], ["Zr", 0.1801, 0.5024, 0.9347], ["O", 0.9492, 0.1806, 0.6547], ["Ge", 0.8035, 0.5649, 0.6304], ["O", 0.2565, 0.6146, 0.7537], ["O", 0.7792, 0.4206, 0.6931], ["O", 0.1383, 0.288, 0.6056], ["O", 0.9941, 0.9957, 0.6101], ["Zr", 0.8261, 0.9839, 0.6343], ["Ge", 0.5628, 0.9601, 0.6784], ["O", 0.5295, 0.3234, 0.7817], ["O", 0.6442, 0.8726, 0.662], ["O", 0.6523, 0.6361, 0.9199], ["O", 0.4001, 0.6283, 0.8544], ["O", 0.4313, 0.4719, 0.6165], ["Ge", 0.4824, 0.9041, 0.805], ["O", 0.0401, 0.4933, 0.9619], ["Ge", 0.0061, 0.9006, 0.6892], ["O", 0.8373, 0.1281, 0.9644], ["Zr", 0.5522, 0.6684, 0.8813], ["O", 0.0342, 0.0572, 0.7038], ["O", 0.4826, 0.9647, 0.9615], ["O", 0.3342, 0.6906, 0.9618], ["Zr", 0.6721, 0.0032, 0.9349], ["O", 0.4751, 0.384, 0.7238], ["O", 0.4578, 0.0466, 0.7955], ["O", 0.6199, 0.1422, 0.9234], ["Ge", 0.8904, 0.3381, 0.7753], ["O", 0.0079, 0.0032, 0.9642], ["O", 0.1841, 0.3937, 0.6503], ["Zr", 0.8637, 0.3415, 0.8454], ["O", 0.1562, 0.9206, 0.6726], ["O", 0.5142, 0.0081, 0.6104], ["Ge", 0.4866, 0.1697, 0.9368], ["O", 0.429, 0.1828, 0.857], ["O", 0.0758, 0.6037, 0.7038], ["Ge", 0.927, 0.5919, 0.6902], ["O", 0.328, 0.7534, 0.8135], ["O", 0.5051, 0.6499, 0.7339], ["O", 0.1768, 0.8413, 0.9641], ["O", 0.6977, 0.8173, 0.8618], ["O", 0.9352, 0.9143, 0.6567], ["O", 0.9177, 0.6988, 0.8657], ["O", 0.9488, 0.1262, 0.8064], ["Ge", 0.9951, 0.1425, 0.947], ["O", 0.0225, 0.307, 0.7618], ["O", 0.4619, 0.2818, 0.9141], ["O", 0.1186, 0.1364, 0.9212]]}, "structure_after_r2scan": {"lattice_angstrom": [[9.567, 5.524, 0.0], [-9.567, 5.524, 0.0], [0.0, 0.0, 48.83]], "sites_fractional": [["Ga", 0.9998, 0.4947, 0.5765], ["Ga", 0.1684, 0.836, 0.5752], ["Ga", 0.9997, 0.0034, 0.573], ["Ga", 0.1635, 0.3308, 0.5691], ["Ga", 0.337, 0.672, 0.5767], ["Ga", 0.331, 0.1669, 0.5748], ["Ga", 0.4926, 0.4946, 0.5771], ["Ga", 0.6654, 0.8307, 0.5747], ["Ga", 0.5055, 0.0067, 0.5735], ["Ga", 0.6736, 0.3467, 0.5775], ["Ga", 0.8406, 0.6716, 0.5728], ["Ga", 0.8329, 0.1667, 0.573], ["N", 0.1672, 0.6669, 0.5638], ["N", 0.3346, 0.0026, 0.5616], ["N", 0.1676, 0.1654, 0.5593], ["N", 0.3339, 0.5045, 0.5623], ["N", 0.5013, 0.8349, 0.5614], ["N", 0.5, 0.3345, 0.5632], ["N", 0.6628, 0.6604, 0.5629], ["N", 0.8298, 0.9973, 0.5607], ["N", 0.6698, 0.177, 0.5623], ["N", 0.8398, 0.5026, 0.5613], ["N", 0.0071, 0.8403, 0.5605], ["N", 0.9978, 0.3329, 0.5596], ["Ga", 0.1664, 0.6663, 0.5225], ["Ga", 0.3331, 0.0004, 0.5216], ["Ga", 0.1669, 0.1653, 0.5202], ["Ga", 0.335, 0.5023, 0.5215], ["Ga", 0.5001, 0.8334, 0.5216], ["Ga", 0.5005, 0.3337, 0.5224], ["Ga", 0.6656, 0.6653, 0.522], ["Ga", 0.8327, 0.9994, 0.5211], ["Ga", 0.6671, 0.169, 0.5219], ["Ga", 0.8342, 0.4993, 0.5217], ["Ga", 0.0017, 0.8345, 0.521], ["Ga", 0.9987, 0.3337, 0.5205], ["N", 0.0, 0.5, 0.5083], ["N", 0.1667, 0.8333, 0.5083], ["N", 0.0, 0.0, 0.5083], ["N", 0.1667, 0.3333, 0.5083], ["N", 0.3333, 0.6667, 0.5083], ["N", 0.3333, 0.1667, 0.5083], ["N", 0.5, 0.5, 0.5083], ["N", 0.6667, 0.8333, 0.5083], ["N", 0.5, 0.0, 0.5083], ["N", 0.6667, 0.3333, 0.5083], ["N", 0.8333, 0.6667, 0.5083], ["N", 0.8333, 0.1667, 0.5083], ["Ga", 0.0, 0.5, 0.4682], ["Ga", 0.1667, 0.8333, 0.4682], ["Ga", 0.0, 0.0, 0.4682], ["Ga", 0.1667, 0.3333, 0.4682], ["Ga", 0.3333, 0.6667, 0.4682], ["Ga", 0.3333, 0.1667, 0.4682], ["Ga", 0.5, 0.5, 0.4682], ["Ga", 0.6667, 0.8333, 0.4682], ["Ga", 0.5, 0.0, 0.4682], ["Ga", 0.6667, 0.3333, 0.4682], ["Ga", 0.8333, 0.6667, 0.4682], ["Ga", 0.8333, 0.1667, 0.4682], ["N", 0.1667, 0.6667, 0.4551], ["N", 0.3333, 1.0, 0.4551], ["N", 0.1667, 0.1667, 0.4551], ["N", 0.3333, 0.5, 0.4551], ["N", 0.5, 0.8333, 0.4551], ["N", 0.5, 0.3333, 0.4551], ["N", 0.6667, 0.6667, 0.4551], ["N", 0.8333, 1.0, 0.4551], ["N", 0.6667, 0.1667, 0.4551], ["N", 0.8333, 0.5, 0.4551], ["N", 0.0, 0.8333, 0.4551], ["N", 1.0, 0.3333, 0.4551], ["Ga", 0.1667, 0.6667, 0.415], ["Ga", 0.3333, 1.0, 0.415], ["Ga", 0.1667, 0.1667, 0.415], ["Ga", 0.3333, 0.5, 0.415], ["Ga", 0.5, 0.8333, 0.415], ["Ga", 0.5, 0.3333, 0.415], ["Ga", 0.6667, 0.6667, 0.415], ["Ga", 0.8333, 1.0, 0.415], ["Ga", 0.6667, 0.1667, 0.415], ["Ga", 0.8333, 0.5, 0.415], ["Ga", 0.0, 0.8333, 0.415], ["Ga", 1.0, 0.3333, 0.415], ["N", 0.0, 0.5, 0.4019], ["N", 0.1667, 0.8333, 0.4019], ["N", 0.0, 0.0, 0.4019], ["N", 0.1667, 0.3333, 0.4019], ["N", 0.3333, 0.6667, 0.4019], ["N", 0.3333, 0.1667, 0.4019], ["N", 0.5, 0.5, 0.4019], ["N", 0.6667, 0.8333, 0.4019], ["N", 0.5, 0.0, 0.4019], ["N", 0.6667, 0.3333, 0.4019], ["N", 0.8333, 0.6667, 0.4019], ["N", 0.8333, 0.1667, 0.4019], ["Ga", 0.0, 0.5, 0.3618], ["Ga", 0.1667, 0.8333, 0.3618], ["Ga", 0.0, 0.0, 0.3618], ["Ga", 0.1667, 0.3333, 0.3618], ["Ga", 0.3333, 0.6667, 0.3618], ["Ga", 0.3333, 0.1667, 0.3618], ["Ga", 0.5, 0.5, 0.3618], ["Ga", 0.6667, 0.8333, 0.3618], ["Ga", 0.5, 0.0, 0.3618], ["Ga", 0.6667, 0.3333, 0.3618], ["Ga", 0.8333, 0.6667, 0.3618], ["Ga", 0.8333, 0.1667, 0.3618], ["N", 0.1667, 0.6667, 0.3487], ["N", 0.3333, 1.0, 0.3487], ["N", 0.1667, 0.1667, 0.3487], ["N", 0.3333, 0.5, 0.3487], ["N", 0.5, 0.8333, 0.3487], ["N", 0.5, 0.3333, 0.3487], ["N", 0.6667, 0.6667, 0.3487], ["N", 0.8333, 1.0, 0.3487], ["N", 0.6667, 0.1667, 0.3487], ["N", 0.8333, 0.5, 0.3487], ["N", 0.0, 0.8333, 0.3487], ["N", 1.0, 0.3333, 0.3487], ["H", 0.3333, 1.0, 0.3278], ["H", 0.1667, 0.1667, 0.3278], ["H", 0.3333, 0.5, 0.3278], ["H", 0.5, 0.8333, 0.3278], ["H", 0.6667, 0.6667, 0.3278], ["H", 0.6667, 0.1667, 0.3278], ["H", 0.8333, 0.5, 0.3278], ["H", 0.0, 0.8333, 0.3278], ["H", 1.0, 0.3333, 0.3278], ["Ga", 0.004, 0.4985, 0.9979], ["Ga", 0.1657, 0.8313, 0.0018], ["Ga", 0.9987, 0.9964, 0.0025], ["Ga", 0.1622, 0.3293, 0.9999], ["Ga", 0.3323, 0.6679, 0.0003], ["Ga", 0.3397, 0.1669, 0.9979], ["Ga", 0.4972, 0.5032, 0.0008], ["Ga", 0.6659, 0.8298, 0.0008], ["Ga", 0.4954, 0.9929, 0.9993], ["Ga", 0.6671, 0.3437, 0.9961], ["Ga", 0.8341, 0.6653, 0.0001], ["Ga", 0.8325, 0.1644, 0.0017], ["N", 0.1661, 0.6659, 0.0136], ["N", 0.3344, 0.0002, 0.0131], ["N", 0.1714, 0.166, 0.0124], ["N", 0.3255, 0.4979, 0.0133], ["N", 0.4999, 0.8316, 0.0139], ["N", 0.4997, 0.3351, 0.0121], ["N", 0.6681, 0.6657, 0.0138], ["N", 0.8316, 0.9961, 0.0144], ["N", 0.6625, 0.1686, 0.0101], ["N", 0.8362, 0.4978, 0.012], ["N", 0.9998, 0.8311, 0.0139], ["N", 0.9979, 0.3302, 0.0137], ["Ga", 0.1663, 0.6659, 0.0531], ["Ga", 0.3338, 0.0006, 0.0529], ["Ga", 0.1686, 0.1676, 0.0527], ["Ga", 0.3319, 0.4998, 0.053], ["Ga", 0.4998, 0.8331, 0.0533], ["Ga", 0.5002, 0.3333, 0.0523], ["Ga", 0.6672, 0.6668, 0.0533], ["Ga", 0.8327, 0.9991, 0.0538], ["Ga", 0.6654, 0.1676, 0.0519], ["Ga", 0.8339, 0.499, 0.0521], ["Ga", 0.9996, 0.8324, 0.0536], ["Ga", 0.0003, 0.3338, 0.0531], ["N", 0.0, 0.5, 0.0663], ["N", 0.1667, 0.8333, 0.0663], ["N", 0.0, 0.0, 0.0663], ["N", 0.1667, 0.3333, 0.0663], ["N", 0.3333, 0.6667, 0.0663], ["N", 0.3333, 0.1667, 0.0663], ["N", 0.5, 0.5, 0.0663], ["N", 0.6667, 0.8333, 0.0663], ["N", 0.5, 0.0, 0.0663], ["N", 0.6667, 0.3333, 0.0663], ["N", 0.8333, 0.6667, 0.0663], ["N", 0.8333, 0.1667, 0.0663], ["Ga", 0.0, 0.5, 0.1064], ["Ga", 0.1667, 0.8333, 0.1064], ["Ga", 0.0, 0.0, 0.1064], ["Ga", 0.1667, 0.3333, 0.1064], ["Ga", 0.3333, 0.6667, 0.1064], ["Ga", 0.3333, 0.1667, 0.1064], ["Ga", 0.5, 0.5, 0.1064], ["Ga", 0.6667, 0.8333, 0.1064], ["Ga", 0.5, 0.0, 0.1064], ["Ga", 0.6667, 0.3333, 0.1064], ["Ga", 0.8333, 0.6667, 0.1064], ["Ga", 0.8333, 0.1667, 0.1064], ["N", 0.1667, 0.6667, 0.1195], ["N", 0.3333, 1.0, 0.1195], ["N", 0.1667, 0.1667, 0.1195], ["N", 0.3333, 0.5, 0.1195], ["N", 0.5, 0.8333, 0.1195], ["N", 0.5, 0.3333, 0.1195], ["N", 0.6667, 0.6667, 0.1195], ["N", 0.8333, 1.0, 0.1195], ["N", 0.6667, 0.1667, 0.1195], ["N", 0.8333, 0.5, 0.1195], ["N", 0.0, 0.8333, 0.1195], ["N", 1.0, 0.3333, 0.1195], ["Ga", 0.1667, 0.6667, 0.1596], ["Ga", 0.3333, 1.0, 0.1596], ["Ga", 0.1667, 0.1667, 0.1596], ["Ga", 0.3333, 0.5, 0.1596], ["Ga", 0.5, 0.8333, 0.1596], ["Ga", 0.5, 0.3333, 0.1596], ["Ga", 0.6667, 0.6667, 0.1596], ["Ga", 0.8333, 1.0, 0.1596], ["Ga", 0.6667, 0.1667, 0.1596], ["Ga", 0.8333, 0.5, 0.1596], ["Ga", 0.0, 0.8333, 0.1596], ["Ga", 1.0, 0.3333, 0.1596], ["N", 0.0, 0.5, 0.1727], ["N", 0.1667, 0.8333, 0.1727], ["N", 0.0, 0.0, 0.1727], ["N", 0.1667, 0.3333, 0.1727], ["N", 0.3333, 0.6667, 0.1727], ["N", 0.3333, 0.1667, 0.1727], ["N", 0.5, 0.5, 0.1727], ["N", 0.6667, 0.8333, 0.1727], ["N", 0.5, 0.0, 0.1727], ["N", 0.6667, 0.3333, 0.1727], ["N", 0.8333, 0.6667, 0.1727], ["N", 0.8333, 0.1667, 0.1727], ["Ga", 0.0, 0.5, 0.2128], ["Ga", 0.1667, 0.8333, 0.2128], ["Ga", 0.0, 0.0, 0.2128], ["Ga", 0.1667, 0.3333, 0.2128], ["Ga", 0.3333, 0.6667, 0.2128], ["Ga", 0.3333, 0.1667, 0.2128], ["Ga", 0.5, 0.5, 0.2128], ["Ga", 0.6667, 0.8333, 0.2128], ["Ga", 0.5, 0.0, 0.2128], ["Ga", 0.6667, 0.3333, 0.2128], ["Ga", 0.8333, 0.6667, 0.2128], ["Ga", 0.8333, 0.1667, 0.2128], ["N", 0.1667, 0.6667, 0.2259], ["N", 0.3333, 1.0, 0.2259], ["N", 0.1667, 0.1667, 0.2259], ["N", 0.3333, 0.5, 0.2259], ["N", 0.5, 0.8333, 0.2259], ["N", 0.5, 0.3333, 0.2259], ["N", 0.6667, 0.6667, 0.2259], ["N", 0.8333, 1.0, 0.2259], ["N", 0.6667, 0.1667, 0.2259], ["N", 0.8333, 0.5, 0.2259], ["N", 0.0, 0.8333, 0.2259], ["N", 1.0, 0.3333, 0.2259], ["H", 0.3333, 1.0, 0.2467], ["H", 0.1667, 0.1667, 0.2467], ["H", 0.3333, 0.5, 0.2467], ["H", 0.5, 0.8333, 0.2467], ["H", 0.6667, 0.6667, 0.2467], ["H", 0.6667, 0.1667, 0.2467], ["H", 0.8333, 0.5, 0.2467], ["H", 0.0, 0.8333, 0.2467], ["H", 1.0, 0.3333, 0.2467], ["O", 0.2114, 0.1887, 0.6573], ["Zr", 0.5334, 0.6594, 0.6451], ["O", 0.3902, 0.5733, 0.9181], ["O", 0.8358, 0.5252, 0.9143], ["O", 0.532, 0.487, 0.871], ["O", 0.8967, 0.7344, 0.7032], ["O", 0.7134, 0.1884, 0.7289], ["O", 0.0014, 0.4531, 0.6135], ["O", 0.1671, 0.95, 0.8432], ["O", 0.9589, 0.3128, 0.7003], ["O", 0.6692, 0.823, 0.6126], ["O", 0.5739, 0.8231, 0.9152], ["O", 0.6791, 0.1406, 0.6728], ["Ge", 0.5375, 0.6695, 0.9417], ["O", 0.6258, 0.9655, 0.8209], ["Zr", 0.0328, 0.1875, 0.888], ["O", 0.2574, 0.3024, 0.7644], ["Zr", 0.5331, 0.0685, 0.7469], ["Ge", 0.3689, 0.8655, 0.626], ["O", 0.391, 0.8909, 0.6611], ["O", 0.8762, 0.1775, 0.8636], ["O", 0.4795, 0.8787, 0.7702], ["O", 0.8761, 0.0859, 0.9185], ["O", 0.8528, 0.1603, 0.6104], ["Ge", 0.2734, 0.3158, 0.6297], ["Zr", 0.804, 0.9908, 0.8391], ["Ge", 0.4169, 0.5159, 0.7152], ["O", 0.4772, 0.5317, 0.9654], ["O", 0.8863, 0.8846, 0.8203], ["O", 0.6494, 0.3801, 0.9588], ["O", 0.4618, 0.5733, 0.681], ["Ge", 0.4338, 0.3127, 0.8763], ["Ge", 0.4094, 0.2986, 0.7585], ["O", 0.093, 0.3711, 0.9055], ["O", 0.4145, 0.1518, 0.7451], ["Ge", 0.0141, 0.3153, 0.6278], ["O", 0.4944, 0.9446, 0.7131], ["O", 0.4334, 0.6311, 0.7948], ["Zr", 0.1352, 0.991, 0.6363], ["O", 0.2971, 0.1735, 0.6123], ["Ge", 0.3045, 0.8205, 0.9439], ["O", 0.9782, 0.0071, 0.8657], ["Zr", 0.0976, 0.2506, 0.6864], ["O", 0.6485, 0.8276, 0.9629], ["Ge", 0.5769, 0.2404, 0.8062], ["O", 0.2134, 0.8709, 0.6146], ["O", 0.3556, 0.147, 0.9595], ["Zr", 0.0009, 0.6401, 0.8924], ["Ge", 0.9813, 0.8675, 0.8472], ["O", 0.1861, 0.1805, 0.8139], ["Zr", 0.1418, 0.971, 0.9351], ["O", 0.2426, 0.2351, 0.8708], ["Ge", 0.4061, 0.6932, 0.7638], ["O", 0.9183, 0.4412, 0.8024], ["O", 0.6868, 0.2831, 0.8337], ["Zr", 0.0828, 0.4874, 0.7307], ["O", 0.6777, 0.614, 0.646], ["O", 0.9241, 0.6006, 0.6545], ["O", 0.1347, 0.3054, 0.9615], ["O", 0.3316, 0.9735, 0.9214], ["Ge", 0.7801, 0.2686, 0.698], ["O", 0.1941, 0.6863, 0.9185], ["O", 0.6884, 0.4064, 0.6136], ["O", 0.9016, 0.4699, 0.7444], ["Zr", 0.1113, 0.2863, 0.7944], ["Ge", 0.737, 0.5427, 0.9402], ["O", 0.8954, 0.6979, 0.6081], ["Ge", 0.3235, 0.616, 0.8236], ["O", 0.3628, 0.7075, 0.6155], ["O", 0.0458, 0.8319, 0.9091], ["O", 0.8445, 0.6728, 0.9632], ["O", 0.6817, 0.2239, 0.7775], ["O", 0.2292, 0.4192, 0.7118], ["Ge", 0.243, 0.1299, 0.8415], ["O", 0.173, 0.4548, 0.8185], ["O", 0.9887, 0.4948, 0.8649], ["Zr", 0.1856, 0.5003, 0.9359], ["O", 0.9467, 0.1838, 0.655], ["Ge", 0.7926, 0.5646, 0.6309], ["O", 0.2325, 0.6206, 0.7552], ["O", 0.7686, 0.4192, 0.6927], ["O", 0.1347, 0.289, 0.606], ["O", 0.9877, 0.9972, 0.6108], ["Zr", 0.8175, 0.9865, 0.6353], ["Ge", 0.5507, 0.9638, 0.6796], ["O", 0.5134, 0.339, 0.7891], ["O", 0.6323, 0.8758, 0.6628], ["O", 0.6533, 0.6263, 0.9226], ["O", 0.3878, 0.6314, 0.8559], ["O", 0.4269, 0.4734, 0.6169], ["Ge", 0.4677, 0.9173, 0.8072], ["O", 0.0452, 0.4942, 0.9623], ["Ge", 0.9976, 0.9028, 0.6897], ["O", 0.8406, 0.1289, 0.9651], ["Zr", 0.5387, 0.6669, 0.8826], ["O", 0.0318, 0.0621, 0.7042], ["O", 0.4776, 0.9578, 0.9611], ["O", 0.3327, 0.6882, 0.9618], ["Zr", 0.6744, 0.0025, 0.9361], ["O", 0.4807, 0.4135, 0.7292], ["O", 0.4453, 0.061, 0.7997], ["O", 0.622, 0.145, 0.9253], ["Ge", 0.8636, 0.355, 0.7718], ["O", 0.0079, 0.001, 0.9645], ["O", 0.1824, 0.3966, 0.6505], ["Zr", 0.8937, 0.3449, 0.8388], ["O", 0.1469, 0.9221, 0.6728], ["O", 0.5095, 0.0072, 0.6107], ["Ge", 0.4702, 0.1494, 0.9327], ["O", 0.4275, 0.2114, 0.8463], ["O", 0.0701, 0.6091, 0.7021], ["Ge", 0.9152, 0.5916, 0.6903], ["O", 0.3134, 0.771, 0.8177], ["O", 0.4864, 0.6683, 0.7353], ["O", 0.1764, 0.84, 0.9638], ["O", 0.6864, 0.8288, 0.8638], ["O", 0.9253, 0.9167, 0.6576], ["O", 0.93, 0.7076, 0.861], ["O", 0.9268, 0.1894, 0.813], ["Ge", 0.9979, 0.142, 0.9477], ["O", 0.9986, 0.3167, 0.7612], ["O", 0.4604, 0.2613, 0.908], ["O", 0.1191, 0.1333, 0.9214]]}, "definitions": "The barrier for holes is the channel's valence edge less the insulator's, and that for electrons is the insulator's conduction edge less the channel's. By our own rule, the glass's valence edge passes over one filled level for every 20 anions, which in oxides usually puts it 0.2 to 0.7 eV under the highest, and with nitrogen can put it further. Its conduction edge passes over up to as many empty levels that are spread over fewer than ten atoms.", "run_times": ["r²SCAN and HSE06 on the channel's crystal (4 atoms): 11 s on 16 vCPUs (Intel Xeon).", "melt, quench and vibrations of the glass with PET-MAD, 6 runs (105 atoms): 1,312 to 3,438 s each on 4 vCPUs (AMD EPYC, Intel Xeon).", "r²SCAN relaxation of the glass in the DFT code, 6 runs (105 atoms): 125 to 722 s each on 16 vCPUs (AMD EPYC, Intel Xeon).", "levels of the glass in the DFT code, once with HSE06 and twice with dielectric-dependent PBE0, 6 runs (105 atoms): 249 to 643 s each on 16 vCPUs (AMD EPYC, Intel Xeon).", "melt and quench of the insulator on the channel with PET-MAD, 10 runs (291 atoms): 781 to 3,903 s each on 16 vCPUs (AMD EPYC, Intel Xeon).", "r²SCAN relaxation of the stack in the DFT code, 10 runs (381 atoms): 329 to 921 s each on 16 vCPUs (AMD EPYC, Intel Xeon)."]}